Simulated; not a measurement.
{"title": "the dangling bond of (*Ge)(*GeH)₂Ge• taking F from CF₄, on Ge(110), with one H on each top Ge atom", "sort": "a dangling bond's halogenation", "process": "chemical etching, by neutral molecules or atoms in a vacuum, with no ions, light or solvent", "equation": "(*Ge)(*GeH)₂Ge• + CF₄(g) → (*Ge)(*GeH)₂GeF + CF₃(g)", "notation": "A star marks an atom that is bound to the rest of the solid, a dot a dangling bond, and (g) one molecule or atom in the gas.", "surface": "Ge(110), with one H on each top Ge atom. On the reacting Ge atom, H was taken off, which leaves a dangling bond.", "molecules": ["CF₄, carbon tetrafluoride"], "series": [{"series": "A dangling bond takes a halogen from a molecule (the surface: Ge(110), with one H on each top Ge atom; the site: 1; the atom's end groups: none; the atom's bonds to the solid: 3)", "what_changes": "the etchant", "here": "CF₄"}, {"series": "A dangling bond takes a halogen from a molecule (the etchant: CF₄; the atom's end groups: none; the atom's bonds to the solid: 3)", "what_changes": "the surface and its site", "here": "Ge(110), with one H on each top Ge atom; site 1; (*Ge)(*GeH)₂Ge"}], "method": {"slab": "The slab was cut from the bulk crystal, with 5 atomic layers and an H-capped back. The lowest layer and its H are held. For this record DFT relaxed all but the 24 held atoms of the slab's 83 (Ge₆₀H₂₃), in a periodic cell of 12.00 by 11.31 Å at 90° (1.36 nm²) that is 27.5 Å high. The cell's sides and the held atoms' places were set beforehand, with our DFT code, another plane-wave PAW code.", "dft": "Plane-wave PAW DFT in VASP 6.6.1, with a cutoff of 500 eV, a 2×2 mesh of k-points shifted from Γ by 0.5 and 0.5 of a step, Gaussian smearing of 0.01 eV and a dipole correction. Each gas is one molecule in a box, at the same cutoff. The PAW datasets are VASP's C_GW_new, F_GW_new, Ge_GW, Ge_d and H_GW, whose projectors are applied in real space on slabs. Of an element's two, the one with the d shell as valence is for its atoms in the bonds that the search named, those that leave, those bound to N, O or F before the step, and a gas's. Structures were converged on r²SCAN+rVV10's own forces, to 0.045 eV/Å unless a doubt says otherwise, by our optimiser, in which a learned potential only chooses the next point. Each energy is then a single point from a fresh start, with its total moment held at a whole number. Where a closed shell on a slab had orbitals that polarise easily, or a narrow gap, a start with opposed moments was tried too, and a triplet if that won, if the gap was narrow or, in r²SCAN+rVV10, if one atom had filled and empty levels close together. A molecule with a small gap was tried at other total moments. Other methods began from r²SCAN+rVV10's moments, and on a slab kept an open shell's total. The lowest state is given, and that search can miss a lower one. The values in HSE06-D3(BJ), rev-vdW-DF2 and RPBE are such single points on r²SCAN+rVV10's structures, and not those methods' own minima or saddles. RPBE has no dispersion term, so can put a state that dispersion binds, as it does a large adsorbed molecule, far too high. Short launches in RPBE start each run, seed its spins, and print the charges of r²SCAN+rVV10's orbitals, which they then hold still. Their energies and forces, of which VASP can warn, aren't used. HSE06's exact exchange is on VASP's coarser grid (PRECFOCK = Fast), which by an estimate puts about 1% of such cases off by 0.02 to 0.05 eV, or over 10% of a small value.", "search": "Paths were searched with the potential PET-MAD (PET-MAD-S 1.6, learned from r²SCAN without spin), with D3(BJ) added. From 1 choice of reacting atoms it relaxed 80 poses with the bonds half made, tried to climb from 16 of them to saddles, and drove the bonds from 26 other starts, and found 0 paths. One of the lowest paths was then tried in DFT. Each saddle has a negative curvature in DFT, and was followed down on both sides. A lower path, or another reaction altogether, may exist. Any barrier between the gas and the path's start wasn't searched for in DFT. Beside those counts, a second search from 40 new starts, with another learned potential, offered DFT one further path. The path that is given came from it. The lowest product was also sought by a second search, from new starts.", "clusters": "A value “on a cluster” is the slab's in HSE06-D3(BJ), plus the named method's less HSE06-D3(BJ)'s on CH9F4Ge4, which is cut from each structure around the reacting atoms, with H on its 7 cut bonds. A gas is its own cluster. Those runs are PySCF's, all-electron and scalar-relativistic (X2C), with density fitting and no counterpoise correction. The functionals are in x2c-TZVPPall with added diffuse functions, and the VV10 and rVV10 terms are evaluated on densities that were converged without them. Whatever the cluster leaves out, such as most of a molecule's binding by dispersion, stays the hybrid's. As a test of the cut, the change from r²SCAN+rVV10 to HSE06-D3(BJ) in the barrier differs by 0.04 eV between cluster and slab, or 3% of that value. In six steps of deposition, ωB97M-V's values on a cluster lay a mean 0.07 eV (6%) from its values on the whole slab in our DFT code, mostly binding more, and 0.19 eV (25%) for one adsorption.", "zero_point_terms": "They are harmonic, from the vibrations of 11 atoms at and around the reacting bonds, with all the others held. DFT's are from central differences of 0.03 Å, which soften the turning of an X–H, so that a free H₂'s or HF's reads up to about 200i cm⁻¹. "}, "known_errors": ["For five abstractions of H from silanes and germane by H or Br atoms in the gas, whose measured activation energies are 0.03 to 0.22 eV, r²SCAN+rVV10 and HSE06-D3(BJ) gave no barrier, and CCSD(T) on r²SCAN+rVV10's paths was 67% too low, so all missed our mark. These checks, and any counts of repeated searches, are from calculations in our DFT code, another code. The quickest 26 of 28 steps that were searched afresh in both codes had the same sort of outcome, though in one a search found only a part of the path. Their r²SCAN+rVV10 barriers and other energies differed by a mean 0.018 eV (under 2%), and by at most 0.05 eV but for two reaction energies (0.13 and 0.28 eV), whose searches probably found different products. The other 2 weren't compared.", "In a random 44 steps with a whole barrier, a harder search from another seed moved that by a mean 0.04 eV (3%), and lowered no highest saddle by over 0.05 eV, but in two it found only a barrier 0.3 or 0.5 eV (5 or 48%) higher. Of eight with a partial or stray path, it lowered one by 1.05 eV (75% of those barriers' mean). Of 11 with no barrier, it gave a saddle in one. ", "Energies are electronic ones, extrapolated to no smearing, with no zero-point, thermal or entropy terms and no spin–orbit coupling. They hold for this slab and coverage, and the slab's size wasn't varied for this case."], "doubts": ["Semilocal DFT spreads an unpaired electron too widely, which usually lowers a radical's barriers, and can remove them."], "reacting_bonds": {"mechanism_searched": "The reacting Ge atom takes F from the molecule, whose rest leaves as a radical.", "site_and_mechanism": "directly", "bonds_to_form": ["Ge49–F85"], "bonds_to_break": ["F85–C84"]}, "outcome": "One saddle was found on the path.", "values": [{"quantity": "barrier", "definition": "The energy of the saddle less that of the path's start.", "eV": {"r²SCAN+rVV10": 1.45, "HSE06-D3(BJ)": 1.74, "rev-vdW-DF2": 1.25, "RPBE": 1.39, "ωB97M-V on a cluster": 1.93}, "agreement": "The slab's 3 methods with dispersion span 0.49 eV, or 34% of r²SCAN+rVV10's value.", "zero_point_term_to_add_eV": {"r²SCAN+rVV10": -0.08}}, {"quantity": "saddle's energy from the gas", "definition": "The energy of the saddle less that of the reactants apart. It's negative where the saddle lies below the gas's level.", "eV": {"r²SCAN+rVV10": 1.32, "HSE06-D3(BJ)": 1.62, "rev-vdW-DF2": 1.13, "RPBE": 1.43, "ωB97M-V on a cluster": 1.81}, "agreement": "The slab's 3 methods with dispersion agree on the sign, and span 0.49 eV, or 37% of r²SCAN+rVV10's value. RPBE, without dispersion, has the same sign as r²SCAN+rVV10.", "zero_point_term_to_add_eV": {"r²SCAN+rVV10": -0.07}}, {"quantity": "reverse barrier", "definition": "The energy of the saddle less that of the path's end.", "eV": {"r²SCAN+rVV10": 0.89, "HSE06-D3(BJ)": 1.03, "rev-vdW-DF2": 0.59, "RPBE": 0.67, "ωB97M-V on a cluster": 1.18}, "agreement": "The slab's 3 methods with dispersion span 0.44 eV, or 49% of r²SCAN+rVV10's value.", "zero_point_term_to_add_eV": {"r²SCAN+rVV10": -0.01}}, {"quantity": "largest rise", "definition": "Each method's own largest rise from one state to a later one, between the reactants and the products, among the states that it calculated. In r²SCAN+rVV10 it's from the path's start to the saddle.", "eV": {"r²SCAN+rVV10": 1.45, "HSE06-D3(BJ)": 1.74, "rev-vdW-DF2": 1.25, "RPBE": 1.43, "ωB97M-V on a cluster": 1.93}, "agreement": "The slab's 3 methods with dispersion span 0.49 eV, or 34% of r²SCAN+rVV10's value.", "zero_point_term_to_add_eV": {"r²SCAN+rVV10": -0.08}}, {"quantity": "adsorption energy", "definition": "The energy of the path's start less that of the reactants apart. It's negative where the gas binds, before it reacts. Only places near the reacting sites were searched.", "eV": {"r²SCAN+rVV10": -0.13, "HSE06-D3(BJ)": -0.12, "rev-vdW-DF2": -0.13, "RPBE": 0.04, "ωB97M-V on a cluster": -0.12}, "agreement": "The slab's 3 methods with dispersion agree on the sign, and span 0.01 eV, or 8% of r²SCAN+rVV10's value. RPBE, without dispersion, has the opposite sign to r²SCAN+rVV10.", "zero_point_term_to_add_eV": {"r²SCAN+rVV10": 0.01}}, {"quantity": "reaction energy", "definition": "The energy of the products apart less that of the reactants apart. It's negative where the step releases energy. The surface after was relaxed from this path's end, and may not be in its lowest form.", "eV": {"r²SCAN+rVV10": 0.64, "HSE06-D3(BJ)": 0.74, "rev-vdW-DF2": 0.7, "RPBE": 0.63, "ωB97M-V on a cluster": 0.78}, "agreement": "The slab's 3 methods with dispersion agree on the sign, and span 0.10 eV, or 16% of r²SCAN+rVV10's value. RPBE, without dispersion, has the same sign as r²SCAN+rVV10.", "zero_point_term_to_add_eV": {"r²SCAN+rVV10": -0.07}}, {"quantity": "reaction energy before anything leaves", "definition": "The energy of the path's end less that of the reactants apart.", "eV": {"r²SCAN+rVV10": 0.43, "HSE06-D3(BJ)": 0.59, "rev-vdW-DF2": 0.54, "RPBE": 0.76, "ωB97M-V on a cluster": 0.63}, "agreement": "The slab's 3 methods with dispersion agree on the sign, and span 0.16 eV, or 37% of r²SCAN+rVV10's value. RPBE, without dispersion, has the same sign as r²SCAN+rVV10.", "zero_point_term_to_add_eV": {"r²SCAN+rVV10": -0.06}}, {"quantity": "desorption energy of what leaves", "definition": "The energy of the products apart less that of the path's end. It includes the surface's relaxation afterwards, and no barrier to it was searched for.", "eV": {"r²SCAN+rVV10": 0.2, "HSE06-D3(BJ)": 0.15, "rev-vdW-DF2": 0.16, "RPBE": -0.13, "ωB97M-V on a cluster": 0.15}, "agreement": "The slab's 3 methods with dispersion agree on the sign, and span 0.05 eV, or 25% of r²SCAN+rVV10's value. RPBE, without dispersion, has the opposite sign to r²SCAN+rVV10.", "zero_point_term_to_add_eV": {"r²SCAN+rVV10": -0.01}}], "rate_constants": {"about": "log₁₀ of rates in s⁻¹ over one saddle at one site, by harmonic transition-state theory. Each takes its method's energies, and r²SCAN+rVV10's quantum vibrations of the atoms that the zero-point terms cover, with those under 50 cm⁻¹ raised to that. The spread is that of the methods with dispersion. It isn't the whole error, since tunnelling, other paths, anharmonic motion and the other atoms' entropy are left out. None is given where a barrier is too low for the theory, or from a molecule that the method binds by under 3kT. They haven't been checked against measurements, and aren't rates of growth or etching.", "tables": [{"of": "From the gas over the saddle. It's for a free site and an ideal gas at 1 Torr, and holds while adsorbed molecules mostly desorb again. None is given where they would mostly fill the site.", "rates": [{"celsius": 25, "log10_per_second": {"r²SCAN+rVV10": -19.1, "HSE06-D3(BJ)": -24.1, "rev-vdW-DF2": -15.8, "RPBE": -20.9, "ωB97M-V on a cluster": -27.4}, "spread_in_decades": 11.6}, {"celsius": 250, "log10_per_second": {"r²SCAN+rVV10": -9.3, "HSE06-D3(BJ)": -12.2, "rev-vdW-DF2": -7.5, "RPBE": -10.4, "ωB97M-V on a cluster": -14.1}, "spread_in_decades": 6.6}, {"celsius": 600, "log10_per_second": {"r²SCAN+rVV10": -3.9, "HSE06-D3(BJ)": -5.6, "rev-vdW-DF2": -2.8, "RPBE": -4.6, "ωB97M-V on a cluster": -6.8}, "spread_in_decades": 4.0}]}, {"of": "From the path's start over the saddle. The molecule can desorb instead, so this doesn't rank gases by how readily they react.", "rates": [{"celsius": 25, "log10_per_second": {"r²SCAN+rVV10": -10.9, "HSE06-D3(BJ)": -15.7, "rev-vdW-DF2": -7.5, "RPBE": null, "ωB97M-V on a cluster": -19.0}, "spread_in_decades": 11.5}]}, {"of": "Backwards from the path's end over the saddle. The molecule can desorb instead, so this doesn't rank gases by how readily they react.", "rates": [{"celsius": 25, "log10_per_second": {"r²SCAN+rVV10": -2.8, "HSE06-D3(BJ)": -5.1, "rev-vdW-DF2": 2.3, "RPBE": null, "ωB97M-V on a cluster": -7.7}, "spread_in_decades": 10.0}, {"celsius": 250, "log10_per_second": {"r²SCAN+rVV10": 3.7, "HSE06-D3(BJ)": 2.3, "rev-vdW-DF2": 6.6, "RPBE": null, "ωB97M-V on a cluster": 0.8}, "spread_in_decades": 5.8}]}]}, "notes": ["A separate search over sites and conformers found no product of this equation alone that lies more than 0.05 eV below this path's."], "states": {"about": "All of these are r²SCAN+rVV10's, unless a key names another method. An atom's number is its place in the cell, and a bonded neighbour is any atom within about 1.3 times the sum of the covalent radii, which at a saddle can be a mere contact. Energies count from the surface before the step, with any arriving gas far away. An imaginary wavenumber is from DFT's curvature along a direction that the optimiser's model gave, so its size is roughly a lower limit. Stiff vibrations are the harmonic ones above 1300 cm⁻¹, of the atoms around the reacting bonds alone. An atom's moment is that within its Voronoi cell. A slab's gap and edges are those of the whole thin slab at its k-points, surface states and underside included, so they aren't the material's own. Those points omit Γ, so they can overstate even the slab's gap, and serve only to compare states. Where a molecule has no bound empty level, its LUMO is a state of its box. The dipole is the whole cell's, and is positive where its positive end is on top. Bader's charges are left out where their basins were doubtful, and on a slab with covalent bonds between like atoms, where their signs can mislead. Hirshfeld's are on another scale, and are usually several times smaller. ", "in_order": [{"state": "the surface before the step", "is": "a minimum", "stiff_vibrations_per_cm": [2063, 2066], "bonded_neighbours_Å": {"Ge49": "Ge57 2.43, Ge55 2.43, Ge45 2.44"}, "hirshfeld_charges_e": {"Ge49": 0.01}, "moments_muB": {"cell": 1.0, "Ge49": 0.57}, "gap_eV": {"r²SCAN+rVV10": 0.81, "HSE06-D3(BJ)": 1.14}, "band_edges_from_the_vacuum_eV": {"r²SCAN+rVV10": {"highest_filled": -4.88, "lowest_empty": -4.07}, "HSE06-D3(BJ)": {"highest_filled": -5.04, "lowest_empty": -3.9}}, "dipole_e_Å": -0.03}, {"state": "the arriving gas", "is": "a molecule of CF₄", "lengths_Å": {"F85–C84": 1.32}, "bonded_neighbours_Å": {"C84": "F87 1.32, F88 1.32, F85 1.32, F86 1.32", "F85": "C84 1.32"}, "hirshfeld_charges_e": {"C84": 0.36, "F85": -0.09}, "homo_lumo_gap_eV": {"r²SCAN+rVV10": 10.78, "HSE06-D3(BJ)": 11.86}}, {"state": "the path's start", "is": "a minimum", "energy_eV": -0.13, "lengths_Å": {"Ge49–F85": 4.11, "F85–C84": 1.32}, "stiff_vibrations_per_cm": [2062, 2065], "bonded_neighbours_Å": {"Ge49": "Ge57 2.43, Ge55 2.43, Ge45 2.44", "C84": "F88 1.32, F87 1.32, F85 1.32, F86 1.33", "F85": "C84 1.32"}, "hirshfeld_charges_e": {"Ge49": 0.01, "C84": 0.36, "F85": -0.08}, "moments_muB": {"cell": 1.0, "Ge49": 0.56}, "gap_eV": {"r²SCAN+rVV10": 0.79, "HSE06-D3(BJ)": 1.13}, "dipole_e_Å": -0.03}, {"state": "the saddle", "is": "a saddle", "energy_eV": 1.32, "lengths_Å": {"Ge49–F85": 2.09, "F85–C84": 1.78}, "angles_deg": {"C84–F85–Ge49": 172}, "imaginary_wavenumber_per_cm": 588, "stiff_vibrations_per_cm": [2064, 2067], "bonded_neighbours_Å": {"Ge49": "F85 2.09, Ge55 2.43, Ge57 2.43, Ge45 2.44", "C84": "F87 1.31, F88 1.31, F86 1.31, F85 1.78", "F85": "C84 1.78, Ge49 2.09"}, "hirshfeld_charges_e": {"Ge49": 0.1, "C84": 0.32, "F85": -0.2}, "moments_muB": {"cell": 1.0, "C84": 0.36, "Ge49": 0.26}, "gap_eV": {"r²SCAN+rVV10": 0.99, "HSE06-D3(BJ)": 1.33}, "dipole_e_Å": -0.01}, {"state": "the path's end", "is": "a minimum", "energy_eV": 0.43, "lengths_Å": {"Ge49–F85": 1.78, "F85–C84": 2.83}, "stiff_vibrations_per_cm": [2072, 2075], "bonded_neighbours_Å": {"Ge49": "F85 1.78, Ge57 2.43, Ge55 2.43, Ge45 2.44", "C84": "F87 1.32, F88 1.32, F86 1.33", "F85": "Ge49 1.78"}, "hirshfeld_charges_e": {"Ge49": 0.18, "C84": 0.26, "F85": -0.25}, "moments_muB": {"cell": 1.0, "C84": 0.71}, "gap_eV": {"r²SCAN+rVV10": 2.1, "HSE06-D3(BJ)": 2.44}, "dipole_e_Å": -0.24}, {"state": "the surface after the step", "is": "a minimum", "lengths_Å": {"Ge49–F85": 1.78}, "stiff_vibrations_per_cm": [2069, 2075], "bonded_neighbours_Å": {"Ge49": "F85 1.78, Ge57 2.44, Ge55 2.44, Ge45 2.44", "F85": "Ge49 1.78"}, "hirshfeld_charges_e": {"Ge49": 0.18, "F85": -0.25}, "gap_eV": {"r²SCAN+rVV10": 2.13, "HSE06-D3(BJ)": 2.48}, "band_edges_from_the_vacuum_eV": {"r²SCAN+rVV10": {"highest_filled": -5.18, "lowest_empty": -3.05}, "HSE06-D3(BJ)": {"highest_filled": -5.36, "lowest_empty": -2.88}}, "dipole_e_Å": -0.17}, {"state": "the leaving gas", "is": "a molecule of CF₃", "bonded_neighbours_Å": {"C84": "F88 1.32, F86 1.32, F87 1.32"}, "hirshfeld_charges_e": {"C84": 0.25}, "moments_muB": {"molecule": 1.0, "C84": 0.74}, "homo_lumo_gap_eV": {"r²SCAN+rVV10": 3.85, "HSE06-D3(BJ)": 4.78}}]}, "structures": {"about": "Positions in Å of the reacting groups and the atoms that hold them, with the vacuum along +z. The minima and saddles are r²SCAN+rVV10's. The slab is periodic in its plane, so two bonded atoms may be printed a cell apart.", "the path's start": "Ge45 6.00 0.01 13.26; Ge49 6.00 1.41 15.27; Ge55 4.01 2.81 15.22; Ge57 7.99 2.80 15.22; C84 5.54 -2.16 19.28; F85 5.88 -1.17 18.46; F86 5.87 -3.32 18.73; F87 6.18 -2.02 20.43; F88 4.23 -2.13 19.49", "the saddle": "Ge45 6.00 -0.02 13.23; Ge49 6.00 1.42 15.20; Ge55 4.00 2.81 15.23; Ge57 8.01 2.80 15.23; C84 5.79 -0.56 18.50; F85 5.94 0.25 16.92; F86 6.05 -1.83 18.35; F87 6.65 0.02 19.30; F88 4.55 -0.36 18.90", "the path's end": "Ge45 6.00 -0.03 13.20; Ge49 6.00 1.47 15.12; Ge55 3.98 2.82 15.22; Ge57 8.02 2.82 15.22; C84 5.98 -1.73 18.42; F85 6.00 0.38 16.53; F86 6.13 -3.04 18.56; F87 6.99 -1.09 18.98; F88 4.83 -1.33 18.93"}, "run_times": ["search for the step's paths with the learned potential PET-MAD and D3(BJ) (88 atoms): 1,660 s on 16 vCPUs (AMD EPYC).", "starts for a second search with the learned potential PET-MAD and D3(BJ) (88 atoms): 188 s on 8 vCPUs (Intel Xeon).", "searches for saddles and their ends with a learned potential, and not DFT (88 atoms): 41 s on one shared H100.", "single points on a second search's paths with the learned potential PET-MAD and D3(BJ) (88 atoms): 62 s on 4 vCPUs (AMD EPYC).", "search for the lowest product with the learned potential PET-MAD and D3(BJ) (88 atoms): 96 s on 16 vCPUs (Intel Xeon).", "first guesses at the step's saddles with the learned potential PET-MAD and D3(BJ) (88 atoms): 197 s on 16 vCPUs (Intel Xeon).", "relaxations with a learned potential, and not DFT (84 atoms): 5 s on one shared H100.", "checks of the proposed structures with the learned potential PET-MAD and D3(BJ) (88 atoms): 43 s on 8 vCPUs (AMD EPYC).", "single points of a molecule or a capped cluster in HSE06-D3(BJ), ωB97M-V, r²SCAN+rVV10, in a triple-zeta basis, in PySCF, 4 runs (4 to 14 atoms): 41 to 243 s each on 8 vCPUs (AMD EPYC, Intel Xeon).", "single points of a molecule or a capped cluster in HSE06-D3(BJ), ωB97M-V, r²SCAN+rVV10, in a triple-zeta basis, in PySCF, 3 runs (18 atoms): 353 to 440 s each on 16 vCPUs (AMD EPYC, Intel Xeon)."]}